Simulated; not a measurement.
{"formula": "Fe4O5", "space_group": "Cmcm", "property": "the elastic constants, and the bulk, shear and Young's moduli", "method": {"name": "small strains, starting from the crystal as relaxed in rev-vdW-DF2", "program": "VASP 6.6.1", "run_in": "rev-vdW-DF2", "as_run": ["VASP strained the relaxed crystal, in rev-vdW-DF2."], "in_general": "The cell is strained slightly along each independent direction, its atoms are relaxed, and the elastic constants are read from the stresses, in the ground state's own method and magnetic order. The moduli are Hill's means for a dense polycrystal at 0 K. They say how a perfect crystal gives at first, and nothing of when it yields or breaks. Our DFT code, VASP or ABINIT gives the forces and stresses, and our own scripts fit the constants to them. Outside our DFT code they also relax the atoms, and they correct VASP's stress for its cutoff.", "caveats": ["The ground state's runs didn't search the filling of the open d or f shell, so a state of lower energy, perhaps with a gap, may have been missed."]}, "notes": ["VASP strained the relaxed crystal, in rev-vdW-DF2."], "values": {"bulk_modulus_in_GPa": null, "shear_modulus_in_GPa": null, "Young's_modulus_in_GPa": null}, "structure": {"cell": {"a": 2.805, "b": 9.886, "c": 12.596}, "sites": [["Fe", "4a", 0, 0, 0], ["Fe", "4c", 0, 0.5045, 0.25], ["Fe", "8f", 0, 0.2566, 0.6206], ["O", "4c", 0, 0.8467, 0.25], ["O", "8f", 0, 0.0906, 0.1433], ["O", "8f", 0, 0.359, 0.042]], "relaxed_in": "rev-vdW-DF2", "starting_structure": "a measured one from the Crystallography Open Database"}, "notes_on_the_results": {"notes": ["Stiffness: no result. A strained cell's calculation didn't finish."]}, "run_times": {"this_calculation": ["The learned potential PET-OMat, finite-difference Hessian to precondition DFT's relaxation, 7 runs (18 atoms): 11 to 21 s each on 4 vCPUs (AMD EPYC), summing to 1.9 min.", "VASP, rev-vdW-DF2 relaxation in a fixed cell for the elastic constants, 2 runs (18 atoms, 1,296 k-points, spin-polarised): 3.9 h (6 steps) and 4.3 h (5 steps) on 32 vCPUs.", "VASP, rev-vdW-DF2 relaxation in a fixed cell for the elastic constants, unfinished (18 atoms, 1,296 k-points, spin-polarised): 5.0 h on 32 vCPUs (AMD EPYC).", "Together these used 424 vCPU-hours."]}}